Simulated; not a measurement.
{"formula": "SnSe2", "space_group": "Ibam", "property": "orbital make-up of the electronic states", "method": {"name": "r²SCAN+rVV10, with Löwdin's projections of the states", "program": "our DFT code", "known_error": "In our tests on 61 crystals, our DFT code and VASP agreed within 0.05 eV on a centre and 1 point on a share nine times in ten, but another choice of orbitals often changes a share by 10 to 60% of itself, and typically moves a centre by 0.1 eV, or by 0.3 for an early metal's d and 0.7 for a metal's p."}, "notes": ["Our DFT code projects the states on free atoms' orbitals, made orthogonal by Löwdin's method, and our own script averages over energy, so counts and shares are approximate.", "A shell's centre is the mean energy of the middle 80% of its filled states, over all its element's atoms, and its marks are the means around their 10% and 90% points. Its count includes its share of the bonds, so a formally empty shell has one too.", "Energies are from the valence-band top, and states are counted down to −17 eV. A shell may have gaps between its marks, so its centre is a mean and needn't be a level. Weight in a distant band can pull a mark far out, and the centre too.", "The shares of the highest filled and the lowest empty state are means over any states that are degenerate with them. Those within 0.3 eV can differ, since a flatter band nearby can outweigh that state.", "The rest of the states lies in shells that aren't named, such as most elements' outer s, or in no orbital, as between the atoms.", "These states are calculated without spin–orbit coupling, which would split Se 4p and Sn 5p.", "The remaining notes are on the crystal's structure and ground state.", "The gap in r²SCAN+rVV10 is typically 20 to 30% too narrow, by our tests."], "structure": {"cell": {"a": 6.401, "b": 9.19, "c": 6.651}, "sites": [["Sn", "4a", 0, 0, 0.25], ["Se", "8j", 0.2286, 0.1383, 0]], "relaxed_in": "r²SCAN+rVV10", "starting_structure": "a guess, made by putting other elements into a known structure and scaling its cell"}, "values": {"filled_shells": {"Sn 5s": {"electrons_per_atom": 1.3, "centre_eV": -7.6, "lower_mark_eV": -13.4, "upper_mark_eV": -5.6}, "Sn 5p": {"electrons_per_atom": 2.0, "centre_eV": null, "lower_mark_eV": null, "upper_mark_eV": -1.7}, "Se 4p": {"electrons_per_atom": 4.5, "centre_eV": -1.84, "lower_mark_eV": -4.9, "upper_mark_eV": -0.4}}, "shares_within_0.3_eV_of_the_valence_band_top_percent": {"Se 4p": 97, "Sn 5p": 1, "the rest": 2}, "shares_within_0.3_eV_of_the_conduction_band_bottom_percent": {"Se 4p": 59, "Sn 5s": 36, "Sn 5p": 1, "the rest": 3}, "shares_of_the_highest_filled_state_percent": {"Se 4p": 98, "the rest": 2}, "shares_of_the_lowest_empty_state_percent": {"Se 4p": 60, "Sn 5s": 37, "the rest": 3}}, "ground_state": {"method": "r²SCAN+rVV10", "program": "our DFT code", "energy_above_hull_meV_per_atom": 113, "magnetic_order": "none"}, "notes_on_the_results": {"notes": ["Part of Sn 5p lies far down, among the s bands, which pull its lower mark down to −12.6 eV, and can pull its centre too, which comes out at −4.92 eV, so neither is given as a value.", "The remaining notes are on the crystal's structure and ground state.", "The crystal lies 113 meV per atom above another structure of this formula, a measured one (COD 1548807) in space group P-3m1."]}, "run_times": {"this_property": ["Our DFT code, r²SCAN+rVV10 single point with density of states (6 atoms, 5×5×5 k-mesh, 11×11×11 k-mesh for the density of states): 14 s on 16 vCPUs (AMD EPYC)."]}}